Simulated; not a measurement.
{"formula": "TlNiFe2Cl8", "space_group": "Cm", "property": "relaxed structure and formation energy", "method": {"name": "r²SCAN+U+rVV10 (U = 2.4 eV on Ni and 2.5 eV on Fe)", "program": "our DFT code", "known_error": "On oxides and halides with a U in our tests, it missed measured formation enthalpies by 0.03 eV per atom and volumes by 2% on average. Its competing phases and elements may have used any of our builds. Put on one zero, their energies agreed within 0.13 meV per atom in nine of ten, but about one magnetic run in fifty ended in another state."}, "notes": ["A learned potential took the relaxation's first steps, and DFT finished it. No distortion of lower symmetry was looked for, except any that an order of spins or orbitals brings, so the crystal may be unstable against one.", "The values with spin–orbit coupling rest on a further run, with no atom moved and the spins started along c. All the others leave it out. In our tests on six compounds, our DFT code and VASP differed by 0.01 eV per atom on average in the coupling's effect on the formation energy.", "The hull is built from a list of measured and predicted phases of these elements, in the same method. Most of those were relaxed by a learned potential and then loosely by DFT, which in a few left the potential's cell as it was.", "The energies of the metals with a U, and of O₂, F₂ and Cl₂, each have a shift that is fitted to measured formation enthalpies.", "A label such as Fe1 counts that element's sites, in the structure's order.", "The formation energy is relative to hcp Tl, Ni's fitted energy, Fe's fitted energy and Cl₂'s fitted energy.", "Our list of phases has no other structure of this formula, so none was compared.", "In our tests on five chlorides and bromides, the gap in r²SCAN with a U was up to 1.5 eV too narrow.", "r²SCAN+U+rVV10 can choose the wrong magnetic order, or give one to a crystal that really has none.", "With a U, an order of the d orbitals can distort a crystal far more than it really does."], "caution": "Some of these results are doubtful; see the notes after them.", "values": {"formation_energy_eV_per_atom": -1.047, "energy_above_hull_meV_per_atom": 77, "band_gap_eV": 0.96, "gap_is_direct": false, "least_direct_gap_eV": 0.98, "density_g_per_cm3": 3.6, "volume_Å3_per_atom": 25.31, "magnetic_order": "ferrimagnetic", "kind_of_order_is_decided_in_this_method": false, "net_moment_μB_per_formula_unit": 7.0, "formation_energy_with_spin_orbit_eV_per_atom": -1.031, "band_gap_with_spin_orbit_eV": 0.96, "dimensions_of_bonding": 3, "is_polar": true, "nearest_neighbours_Å": {"Fe–Cl": 2.18, "Ni–Cl": 2.34, "Tl–Cl": 3.07}, "neighbours": {"Tl": "6 Cl at 3.07 to 3.58 Å [4 more Cl at 3.87 to 3.98 Å]", "Ni": "6 Cl at 2.34 to 2.48 Å [NiCl₆ octahedron, angles 86 to 94°]", "Fe1": "4 Cl (1 at 2.18, 1 at 2.22 and 2 at 2.24 Å) [FeCl₄ tetrahedron, angles 104 to 115°]", "Fe2": "4 Cl (1 at 2.25, 1 at 2.29 and 2 at 2.39 Å) [FeCl₄ tetrahedron, angles 96 to 132°]", "Cl1 and Cl4": "1 Fe at 2.22 to 2.29 Å and 1 Ni at 2.34 to 2.42 Å (Fe–Cl–Ni 112 to 125°)", "Cl2": "1 Fe at 2.18 Å and 1 Tl at 3.58 Å (Fe–Cl–Tl 133°)", "Cl3": "1 Fe at 2.25 Å and 1 Tl at 3.07 Å (Fe–Cl–Tl 116°)", "Cl5 and Cl6": "1 Fe at 2.24 to 2.39 Å, 1 Ni at 2.37 to 2.48 Å (Fe–Cl–Ni 122 to 124°) and 1 Tl at 3.09 to 3.38 Å"}, "shortest_distances_of_other_pairs_Å": {"Ni–Fe": 3.85}, "lowest_mixture_of_other_formulas": [{"formula": "TlFeCl3", "space_group": "Pnma", "share_of_atoms": 0.417, "formation_energy_eV_per_atom": -1.23, "structure_is_by_analogy": true}, {"formula": "FeCl3", "space_group": "R-3", "share_of_atoms": 0.333, "formation_energy_eV_per_atom": -1.054, "structure_is_from": "the Materials Project"}, {"formula": "NiCl2", "space_group": "R-3m", "share_of_atoms": 0.25, "formation_energy_eV_per_atom": -1.039, "structure_is_from": "the Materials Project"}], "energy_above_that_mixture_meV_per_atom": 77}, "structure": {"cell": {"a": 9.976, "b": 6.924, "c": 8.893, "beta": 98.55}, "sites": [["Tl", "2a", 0, 0, 0], ["Ni", "2a", 0.0191, 0, 0.4794], ["Fe", "2a", 0.4164, 0, 0.6891], ["Fe", "2a", 0.6514, 0, 0.2739], ["Cl", "2a", 0.2622, 0, 0.4818], ["Cl", "2a", 0.3364, 0, 0.9038], ["Cl", "2a", 0.6981, 0, 0.0336], ["Cl", "2a", 0.7892, 0, 0.5042], ["Cl", "4b", 0.0534, 0.2446, 0.6848], ["Cl", "4b", 0.4934, 0.2564, 0.2895]], "relaxed_in": "r²SCAN+U+rVV10 (U = 2.4 eV on Ni and 2.5 eV on Fe)", "before_relaxation": {"source": "a calculated one from the Alexandria database", "space_group": "C2/m", "cell": {"a": 10.248, "b": 7.079, "c": 9.222, "beta": 96.27}, "sites": [["Tl", "2a", 0, 0, 0], ["Ni", "2c", 0, 0, 0.5], ["Fe", "4i", 0.3808, 0, 0.7055], ["Cl", "4i", 0.2333, 0, 0.5087], ["Cl", "4i", 0.3075, 0, 0.9217], ["Cl", "8j", 0.0115, 0.2431, 0.694]]}}, "notes_on_the_results": {"notes": ["The crystal's relaxation began in space group C2/m with 12 atoms in the primitive cell, and didn't keep that symmetry.", "Through its 6 Cl, Tl shares edges with 2 Ni, and corners with 6 Fe. Through its 6 Cl, Ni shares edges with 2 Tl, and corners with 6 Fe. Through its 4 Cl, each Fe shares corners with 3 Tl and 3 Ni.", "The magnetic order is undecided, since the lowest states are too close to rank with confidence.", "Occupations of the d shells' natural orbitals, out of 1 for each spin, with U = 2.5 eV on Fe and 2.4 eV on Ni: Ni, majority 1.00 × 3, 0.99 × 2 and minority 1.00 × 3, 0.18, 0.17; Fe1, majority 1.00 × 4, 0.99 and minority 0.25, 0.24, 0.23, 0.14, 0.13; Fe2, majority 1.00 × 2, 0.99 × 3 and minority 0.99, 0.12, 0.08, 0.06, 0.05.", "The electrons with a U may settle in several states, and this is the lowest that a search found in this cell. The orbitals with a U have less symmetry than the starting structure, and the atoms were free to follow.", "The band gap is indirect, from a point near k = (0.01, 0.52, −0.49) to a point near k = (1, 0.26, −0.47). At their nearest, the two edges' k-points lie 0.20 Å⁻¹ apart. Both edges of the gap belong to the minority spin. The least direct gap within one spin lies at a point near k = (0, 0.62, 0.5). Here k is in the reciprocal axes of the conventional cell."]}, "run_times": {"relaxation_and_ground_state": ["The learned potential PET-OMat, first guess at the structure, which DFT may not use (12 atoms): 12 s on 4 vCPUs (Intel Xeon).", "Our DFT code, r²SCAN+U+rVV10 single point, 9 runs (12 atoms): from 15 s to 64 s (both of those: 36 k-points, spin-polarised) on 4 vCPUs (Intel Xeon), summing to 4.8 min.", "Our DFT code, r²SCAN+U+rVV10 single point, 55 runs (spin-polarised): from 7 s (12 atoms, 72 k-points, light settings) to 2.6 min (24 atoms, 24 k-points, light settings) on 16 vCPUs (Intel Xeon), summing to 30 min.", "Our DFT code, r²SCAN+U+rVV10 search for the lowest filling of the orbitals, 3 runs (12 atoms, spin-polarised, light settings): from 76 s (12 k-points) to 4.4 min (9 k-points) on 4 vCPUs (Intel Xeon), summing to 7.6 min.", "Our DFT code, r²SCAN+U+rVV10 relaxation, 19 runs (spin-polarised): from 14 s (12 atoms, 147 k-points, 2 steps) to 4.8 min (24 atoms, 36 k-points, 11 steps) on 16 vCPUs (Intel Xeon), summing to 27 min.", "Our DFT code, r²SCAN+U+rVV10 single point, 3 runs (spin-polarised, light settings): from 46 s (12 atoms, 72 k-points) to 7.5 min (24 atoms, 36 k-points) on 16 vCPUs (Intel Xeon), summing to 10 min.", "Our DFT code, r²SCAN+U+rVV10 single point with band energies, 3 runs (12 atoms, spin-polarised): from 19 s (48 k-points, bands at 21 k-points) to 74 s (144 k-points, bands at 91 k-points) on 16 vCPUs (Intel Xeon), summing to 2.5 min.", "Our DFT code, r²SCAN+U+rVV10+SOC single point with band energies (12 atoms, 48 k-points, bands at 21 k-points): 47 s on 16 vCPUs (Intel Xeon).", "Together these used 20 vCPU-hours."]}}